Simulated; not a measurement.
{"formula": "Zr8Si", "space_group": "I4/mmm", "property": "relaxed structure and formation energy", "method": {"name": "r²SCAN", "program": "dft", "known_error": "On alloys and other crystals with few anions or none in our tests, it missed measured formation enthalpies by 0.05 eV per atom and volumes by 1.5% on average. Its competing phases and elements may have used one too. Put on one zero, their energies agreed within 0.13 meV per atom in nine of ten, but about one magnetic run in fifty ended in another state."}, "notes": ["A learned potential took the relaxation's first steps, and DFT finished it. No distortion of lower symmetry was looked for, except any that an order of spins or orbitals brings, so the crystal may be unstable against one.", "The hull is built from a list of measured and predicted phases of these elements, in the same method. Most of those were relaxed by a learned potential and then loosely by DFT, which in a few left the potential's cell as it was.", "In our tests the cohesive energies of 22 transition metals missed by 0.4 eV per atom on average, and a compound carries its elements' errors in proportion.", "The states at the Fermi level are averaged over about 0.1 eV.", "A label such as Zr1 counts that element's sites, in the structure's order.", "The formation energy is relative to ω-Zr (lower in r²SCAN than its usual form) and diamond Si.", "Our list of phases has no other structure of this formula, so none was compared."], "structure": {"cell": {"a": 9.577, "c": 4.268}, "sites": [["Zr", "8h", 0.3422, 0.3422, 0], ["Zr", "8i", 0.3279, 0, 0], ["Si", "2a", 0, 0, 0]], "relaxed_in": "r²SCAN", "before_relaxation": {"source": "a calculated one from the Alexandria database", "space_group": "I4/mmm", "cell": {"a": 9.575, "c": 4.274}, "sites": [["Zr", "8h", 0.3415, 0.3415, 0], ["Zr", "8i", 0.3285, 0, 0], ["Si", "2a", 0, 0, 0]]}}, "values": {"formation_energy_eV_per_atom": -0.136, "energy_above_hull_meV_per_atom": 140, "cohesive_energy_eV_per_atom": 5.71, "band_gap_eV": 0.0, "states_at_fermi_level_per_eV_per_atom": 0.88, "unenhanced_sommerfeld_coefficient_mJ_per_K2_per_mol_of_atoms": 2.07, "density_g_per_cm3": 6.43, "volume_Å3_per_atom": 21.75, "magnetic_order": "none", "dimensions_of_bonding": 3, "is_polar": false, "nearest_neighbours_Å": {"Zr–Si": 3.02, "Zr–Zr": 3.02}, "neighbours": {"Zr1": "2 Si at 3.02 Å and 10 Zr at 3.02 to 3.29 Å [cuboctahedron]", "Zr2": "11 Zr at 3.08 to 3.30 Å and 1 Si at 3.14 Å [cuboctahedron]", "Si": "12 Zr (8 at 3.02 and 4 at 3.14 Å) [cuboctahedron]"}, "lowest_mixture_of_other_formulas": [{"formula": "Zr", "share_of_atoms": 0.667}, {"formula": "Zr2Si", "space_group": "I4/mcm", "share_of_atoms": 0.333, "formation_energy_eV_per_atom": -0.827, "structure_is_from": "the Materials Project"}], "energy_above_that_mixture_meV_per_atom": 140}, "notes_on_the_results": {"notes": ["No lower state came from starting with parallel or opposed spins."]}, "run_times": {"relaxation_and_ground_state": ["The learned potential PET-MAD, first guess at the structure, which DFT may not use (9 atoms): 14 s on 4 vCPUs (Intel Xeon).", "r²SCAN single point, 18 runs: from 9 s (9 atoms, 160 k-points, spin-polarised, light settings) to 45 s (18 atoms, 80 k-points, spin-polarised, light settings) on 4 vCPUs, summing to 6.8 min.", "r²SCAN relaxation (9 atoms, 192 k-points, 8 steps): 31 s on 4 vCPUs (Intel Xeon Platinum 8259CL).", "r²SCAN single point with band energies (9 atoms, 320 k-points, bands at 129 k-points): 13 s on 4 vCPUs (AMD EPYC 9R45).", "Together these used 31 vCPU-minutes."]}}